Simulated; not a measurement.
{"formula": "Ba3Ag3Ga", "space_group": "C2/m", "property": "Bader charges", "method": {"name": "r²SCAN, with Bader's analysis of the density", "program": "our DFT code", "known_error": "In our tests on over 100 crystals, our DFT code's and VASP's mean charges of an element differed by 0.01 e in the median, and by about 0.3 e at most, in perchlorates, where our DFT code's match a calculation with all the electrons."}, "notes": ["Sites are numbered by element in the order of the structure's list, and are given only where an element's atoms differ by 0.05 e or more.", "A Bader charge is not an oxidation state: in a salt it's usually smaller, and in an alloy it also counts how the atoms share the space.", "Our own script averages the atoms' charges, and gives any maximum of the density on a bond between two like atoms of a non-metal or metalloid to those atoms.", "Electrons between the atoms, as in an electride, count as an atom's unless the density has a maximum there."], "values": {"mean_charges_e": {"Ba": 1.13, "Ag": -0.98, "Ga": -0.44}, "charges_of_unlike_sites_e": {"Ba1": 1.17, "Ba2": 1.1, "Ba3": 1.12, "Ag1": -0.77, "Ag2": -1.08, "Ag3": -1.1}, "mean_basin_volumes_Å3": {"Ba": 32.8, "Ag": 35.7, "Ga": 25.6}}, "structure": {"cell": {"a": 12.433, "b": 4.73, "c": 16.642, "beta": 109.28}, "sites": [["Ba", "4i", 0.0291, 0, 0.3922], ["Ba", "4i", 0.1031, 0, 0.9209], ["Ba", "4i", 0.2448, 0, 0.2389], ["Ag", "4i", 0.3219, 0, 0.4608], ["Ag", "4i", 0.4005, 0, 0.9205], ["Ag", "4i", 0.4514, 0, 0.7596], ["Ga", "4i", 0.2525, 0, 0.601]], "relaxed_in": "r²SCAN", "starting_structure": "a calculated one from the Alexandria database"}, "ground_state": {"method": "r²SCAN", "program": "our DFT code", "energy_above_hull_meV_per_atom": 47, "magnetic_order": "none"}, "run_times": {"this_property": ["Our DFT code, r²SCAN single point with Bader charges (14 atoms, 225 k-points): 34 s on 16 vCPUs (Intel Xeon)."]}}